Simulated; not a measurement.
{"step": "CH3CH(CH3)O* → CH3C(CH3)O* + H*", "face": "C54-TiSi₂(111)", "about": "Part of a network of reactions for the thermal atomic layer deposition of TiSi2 on itself. The slab was cut from the crystal at rev-vdW-DF2's lattice (a = 4.805, b = 8.267, c = 8.541 Å), and is 6.9 Å thick, with its lowest 42% of atoms held and Si outermost. In rev-vdW-DF2 it had the lowest surface energy of 26 endings of 9 low-index faces that aren't polar, each in its smallest cell, at chemical potentials midway between those of the film's equilibria with its two neighbouring solids. In rev-vdW-DF2's tests of this slab with Cl, CO and an adatom, a finer k-mesh than the energies' moved an energy of adsorption by up to 0.01 eV (1.1%), a wider cell (where the site was the same) by 0.006 eV (0.5%), and more held layers by 0.04 eV (3.5%), where the percentages are of those energies' mean size. The film is taken to be this form of the crystal, though it may grow in another, or be amorphous.", "method": "Plane-wave PAW DFT in our DFT code. rev-vdW-DF2 made the structures and vibrations, from starts that learned potentials proposed, and r²SCAN+rVV10, optB88-vdW and RPBE are single points on those structures. optB88-vdW is close kin to rev-vdW-DF2, so their agreement shows little, and RPBE has no dispersion, so it binds large fragments too weakly. A star marks what is adsorbed. Each fragment is alone in its cell on a clean face, where a film that grows is crowded and rough. Energies are electronic, with no zero-point energy unless they say so. The slab is Ti24Si48, with its lowest 30 atoms held, in a cell of 1.36 nm² by 25 Å, with a dipole correction. Its k-mesh is 2×2 shifted for structures and 3×3 for energies, which are extrapolated from a Gaussian smearing of 0.2 eV. Each energy had a search for lower electronic states. rev-vdW-DF2's also tested for a magnet, and the other methods have spin only where it found one. Wavenumbers are with the slab held still, so by the reduced mass the stretch of a bond to one of its atoms is too low, by up to about half where that atom is much the lighter. Reactants and products are each at their lowest found, and apart, from runs that aren't among those timed here. Atoms count as bonded within 1.22 times the sum of their covalent radii plus 0.1 Å, and hollows of different stacking aren't told apart.", "search": "The learned potential PET-MAD began 18 scans and 40 guesses with the bonds half made, and refined the lowest, which it also tried at 24 other places. Another learned potential climbed from 32 copies of the lowest tops. DFT tried 3 of the lowest paths, and a lower one may exist. Moves between sites and conformers are taken to be faster than the step. One calculator jumped between all these structures, which is the likely cause of any warning on its trajectory's energy.", "known_errors": ["Against 15 barriers of small molecules on Ru, Rh, Ir and NiAl, derived from measurements (three are those of functionals that match molecular beams, one of them RPBE), the mean absolute error was 0.41 eV (46% of the mean size) in rev-vdW-DF2, 0.50 (55%) in r²SCAN+rVV10, 0.35 (39%) in optB88-vdW and 0.16 (18%) in RPBE. On average rev-vdW-DF2 put the 7 from the gas 0.56 eV (77%) too low, the 5 splittings on the surface 0.29 eV (31%) too low and the 3 recombinations 0.28 eV (22%) too high. In rev-vdW-DF2, 29 differences between them of over 0.2 eV (0.87 on average) were 58% off, and 86% had the right sign. So rev-vdW-DF2 missed our pass mark (0.2 eV and 25%, with differences under 50% off and 85% right in sign). RPBE met it. Trends between faces are barely tested. No measured case had a halogen, a precursor or a large ligand, or was on Mo or a silicide.", "A random 162 steps were searched again on PET-MAD alone, about three times as hard and from another seed. In rev-vdW-DF2 its top was over 0.1 eV lower (about 14% of a typical barrier) in 24, and that much higher in 11. Only 10 of the lower ones were converged saddles that lead to the products, and those were at most 0.5 eV lower.", "As a test of the program alone, VASP made r²SCAN+rVV10 single points on the same structures for 1099 steps of smaller fragments without spin. Its barriers differed from our DFT code's by a mean 0.004 eV (0.6% of their mean size), and by at most 0.03."], "outcome": "The top is a saddle that was converged on DFT's forces, with a negative curvature along its mode. DFT relaxations from its two sides gave the structures before and after it. Those could stop at 0.05 eV/Å, so either may be a shelf and no true minimum.", "top_above_the_reactants_eV": {"rev-vdW-DF2": 1.33, "r²SCAN+rVV10": 1.44, "optB88-vdW": 1.36, "RPBE": 1.28, "range": "0.16 eV, 12% of their mean size (0.11 eV without RPBE)"}, "reaction_energy_eV": {"rev-vdW-DF2": 0.46, "r²SCAN+rVV10": 0.51, "optB88-vdW": 0.47, "RPBE": 0.69, "range": "0.23 eV, 43% of their mean size (0.05 eV without RPBE)", "signs": "agree"}, "rates": {"about": "By transition-state theory, at kT/h over the highest in free energy of the top and the two sides, with no tunnelling, diffusion or count of equivalent paths. Where two fragments meet, a constant is per site, and is to be multiplied by both coverages. The adsorbate's atoms vibrate harmonically on a rigid slab, with imaginary modes and those under 50 cm⁻¹ raised to that, which understates the entropy of what is loosely bound.", "°C": [200, 300, 400], "forward": {"rev-vdW-DF2_zero_point_change_to_the_top_eV": -0.21, "rev-vdW-DF2_prefactor_over_the_top_at_300_°C_per_s": "7.4e+12", "log10_rate_constant_per_s": {"rev-vdW-DF2": [0.8, 3.0, 4.5], "r²SCAN+rVV10": [-0.4, 2.0, 3.7], "optB88-vdW": [0.5, 2.8, 4.3], "RPBE": [1.4, 3.5, 4.9], "range": [1.8, 1.5, 1.2], "range_without_RPBE": [1.2, 1.0, 0.8]}}, "backward": {"rev-vdW-DF2_zero_point_change_to_the_top_eV": -0.06, "rev-vdW-DF2_prefactor_over_the_top_at_300_°C_per_s": "7.6e+13", "log10_rate_constant_per_s": {"rev-vdW-DF2": [5.1, 6.7, 7.9], "r²SCAN+rVV10": [4.5, 6.2, 7.4], "optB88-vdW": [5.0, 6.6, 7.7], "RPBE": [8.2, 9.3, 10.0], "range": [3.7, 3.1, 2.6], "range_without_RPBE": [0.6, 0.5, 0.5]}}}, "in_rev-vdW-DF2": {"apart": {"CH3CH(CH3)O*": "O to 1 Si and 1 Ti", "CH3C(CH3)O*": "C to 1 Si; O to 1 Si and 1 Ti", "H*": "H to 1 Si and 1 Ti"}, "along_the_path": {"before": {"eV_against_the_top_on_the_structures_mesh": -1.15, "parting_C5–H6_Å": 1.12, "bonded": "O to 1 Si"}, "top": {"eV_against_the_top_on_the_structures_mesh": 0.0, "parting_C5–H6_Å": 2.01, "bonded": "H to 1 Si and 1 Ti; O to 1 Si"}, "after": {"eV_against_the_top_on_the_structures_mesh": -0.22, "parting_C5–H6_Å": 3.8, "bonded": "H to 1 Si and 1 Ti; O to 1 Si"}}, "at_the_top": {"bonds_to_the_slab_Å": {"H6–Si(s)": [1.75], "H6–Ti(s)": [1.98], "O11–Si(s)": [1.84]}, "own_bonds_Å": {"C1–C5": 1.49, "C5–C7": 1.49, "C5–O11": 1.3}, "bader_charge_e": -0.82, "bader_charges_e": {"C1": 0.01, "C5": 0.72, "C7": 0.01, "O11": -1.3}, "work_function_eV": {"clean": 4.68, "with_it": 3.96}, "d_band_centre_of_the_bonded_atoms_when_clean_eV": 1.13, "largest_move_of_a_slab_atom_Å": 0.25, "wavenumbers_cm-1": "235i 49 89 95 137 166 185 220 335 415 509 639 766 853 888 925 939 1024 1113 1238 1328 1339 1348 1394 1407 1422 1438 2886 2906 2985 2989 3035 3043", "structure_Å": "C1 0.00 0.00 2.77; H2 -0.37 -0.09 3.81; H3 -0.81 0.41 2.15; H4 0.85 0.69 2.77; C5 0.40 -1.37 2.32; H6 1.27 -0.83 0.60; C7 1.61 -2.01 2.90; H8 1.91 -2.89 2.31; H9 1.37 -2.36 3.93; H10 2.45 -1.30 2.98; O11 -0.48 -2.17 1.80; Ti(s) 0.37 0.01 -0.96; Si(s) 2.31 -1.49 -0.64; Si(s) -1.14 -1.80 0.12"}}, "run_times": ["a search for a fragment's poses with the learned potential PET-MAD (83 atoms): 408 s on 16 vCPUs (AMD EPYC).", "a search for a step's saddles with the learned potential PET-MAD (83 atoms): 1,566 s on 16 vCPUs (Intel Xeon).", "rev-vdW-DF2 search for a saddle and its ends in our DFT code, with the learned potential PET-MAD choosing the steps (83 atoms): 1,456 s on 16 vCPUs (Intel Xeon).", "rev-vdW-DF2 relaxation of a slab in our DFT code (72 atoms): 25 s on 16 vCPUs (AMD EPYC).", "rev-vdW-DF2 single point on a slab in our DFT code, with a search for lower electronic states, 3 runs (72 to 83 atoms): 14 to 313 s each on 16 vCPUs (AMD EPYC, Intel Xeon).", "r²SCAN+rVV10 single point on a slab in our DFT code, with a search for lower electronic states, 2 runs (72 to 83 atoms): 85 to 117 s each on 16 vCPUs (AMD EPYC).", "optB88-vdW single point on a slab in our DFT code, with a search for lower electronic states, 2 runs (72 to 83 atoms): 27 to 45 s each on 16 vCPUs (AMD EPYC).", "RPBE single point on a slab in our DFT code, with a search for lower electronic states, 2 runs (72 to 83 atoms): 19 to 41 s each on 16 vCPUs (AMD EPYC).", "searches for saddles and their ends with a learned potential, and not DFT (83 atoms): 8 s on one shared H100.", "rev-vdW-DF2 force constants of an adsorbate by finite differences in our DFT code, 2 runs (83 atoms): 446 to 1,063 s each on 16 vCPUs (AMD EPYC, Intel Xeon)."]}